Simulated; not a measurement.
{"formula": "Sr(BH4)2", "space_group": "Pbcn", "property": "Bader charges", "method": {"name": "r²SCAN, with Bader's analysis of the density", "program": "our DFT code", "known_error": "In our tests on over 100 crystals, our DFT code's and VASP's mean charges of an element differed by 0.01 e in the median, and by about 0.3 e at most, in perchlorates, where our DFT code's match a calculation with all the electrons."}, "notes": ["A Bader charge is not an oxidation state: in a salt it's usually smaller, and in an alloy it also counts how the atoms share the space.", "Our own script averages the atoms' charges, and gives any maximum of the density on a bond between two like atoms of a non-metal or metalloid to those atoms.", "The remaining notes are on the crystal's structure and ground state.", "The gap in r²SCAN is typically 20 to 30% too narrow, by our tests."], "structure": {"cell": {"a": 6.759, "b": 8.523, "c": 7.744}, "sites": [["Sr", "4c", 0, 0.1335, 0.25], ["B", "8d", 0.2105, 0.1529, 0.5765], ["H", "8d", 0.0358, 0.1166, 0.5823], ["H", "8d", 0.2068, 0.3934, 0.2072], ["H", "8d", 0.2079, 0.4044, 0.9513], ["H", "8d", 0.2095, 0.2956, 0.5654]], "relaxed_in": "r²SCAN", "starting_structure": "a calculated one from the Materials Cloud three-dimensional crystals database, as copied in the data set Massive Atomic Diversity"}, "values": {"mean_charges_e": {"Sr": 1.64, "B": 1.78, "H": -0.65}, "mean_basin_volumes_Å3": {"Sr": 18.4, "B": 3.8, "H": 10.5}}, "ground_state": {"method": "r²SCAN", "program": "our DFT code", "energy_above_hull_meV_per_atom": 0, "magnetic_order": "none"}, "run_times": {"this_property": ["Our DFT code, r²SCAN single point with Bader charges (44 atoms, 96 k-points): 13 s on 16 vCPUs (AMD EPYC)."]}}